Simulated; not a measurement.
{"formula": "Tl2CaFe3F12", "space_group": "C2/m", "property": "electric field gradients and quadrupole couplings", "method": {"name": "r²SCAN+U (U = 2.5 eV on Fe)", "program": "dft", "known_error": "In our tests on 74 crystals, none a known magnet or with a U, 83 quadrupole couplings lay typically 10% from the measured ones, but small ones can be far off, and in four salts with nearly degenerate d orbitals Fe's Mössbauer splittings were mostly 1.6 to 3 times too large."}, "notes": ["The gradients are for atoms at rest. Vzz is the tensor's principal value of largest size. A coupling is the size of eQVzz/h, for the isotope's tabulated quadrupole moment Q (Stone, IAEA, INDC(NDS)-0833, 2021). A site's number counts its element's sites in the structure's order.", "Spin–orbit coupling is left out, which can move the gradients at and beside Tl. In our tests it moved some heavy elements' by next to nothing, and Bi's in Bi₂Se₃ by over half.", "We haven't compared a gradient at Tl with measurement, so the known error doesn't cover it.", "The remaining notes are on the crystal's structure and ground state.", "In our tests on five chlorides and bromides, the gap in r²SCAN with a U was up to 1.5 eV too narrow. We have tested no fluoride, whose gap may be several eV too narrow.", "r²SCAN+U can choose the wrong magnetic order, or give one to a crystal that really has none.", "With a U, an order of the d orbitals can distort a crystal far more than it really does."], "caution": "Some of these results are doubtful; see the notes after them.", "values": {"sites": {"Tl": {"Vzz_1e21_V_per_m2": -7.55, "asymmetry": 0.26}, "Ca": {"Vzz_1e21_V_per_m2": -4.13, "asymmetry": 0.21, "Vzz_axis": "at 40° to its shortest bond (to F)", "isotope": "43Ca", "quadrupole_coupling_size_MHz": 4.08, "highest_NQR_line_MHz": 0.869}, "Fe1": {"Vzz_1e21_V_per_m2": 14.9, "asymmetry": 0.3}, "Fe2": {"Vzz_1e21_V_per_m2": 3.29, "asymmetry": 0.83}, "F1": {"Vzz_1e21_V_per_m2": 4.51, "asymmetry": 0.7}, "F2": {"Vzz_1e21_V_per_m2": 10.2, "asymmetry": 0.12}, "F3": {"Vzz_1e21_V_per_m2": 7.2, "asymmetry": 0.38}, "F4": {"Vzz_1e21_V_per_m2": 5.52, "asymmetry": 0.18}}}, "structure": {"cell": {"a": 12.961, "b": 7.529, "c": 7.412, "beta": 123.89}, "sites": [["Tl", "4i", 0.3341, 0, 0.1586], ["Ca", "2a", 0, 0, 0], ["Fe", "2c", 0, 0, 0.5], ["Fe", "4f", 0.25, 0.25, 0.5], ["F", "4i", 0.0951, 0, 0.8209], ["F", "4i", 0.2955, 0, 0.568], ["F", "8j", 0.1053, 0.2165, 0.5047], ["F", "8j", 0.1576, 0.1947, 0.1931]], "relaxed_in": "r²SCAN+U (U = 2.5 eV on Fe)", "starting_structure": "a calculated one from the Alexandria database"}, "ground_state": {"method": "r²SCAN+U", "program": "dft", "energy_above_hull_meV_per_atom": 32, "magnetic_order": "ferrimagnetic", "kind_of_order_is_decided_in_this_method": false}, "notes_on_the_results": {"notes": ["The gradients are those of the magnetic state, whose order, uneven filling of the orbitals or slight distortion can give a site a gradient or an asymmetry that the structure's symmetry forbids. Where it makes a site's atoms differ, the largest is given. Vzz runs from +3.17 to +3.29 at Fe2 and from +6.75 to +7.20 at F3. An NQR line leaves out the hyperfine field of that order, which would split it.", "Where the asymmetry is near 1, Vzz's sign and axis say little.", "The remaining notes are on the crystal's structure and ground state.", "The crystal's relaxation began in space group R-3m with 18 atoms in the primitive cell, and didn't keep that symmetry.", "The magnetic order is undecided, since the lowest states are too close to rank with confidence.", "The electrons with a U may settle in several states, and this is the lowest that a search found in this cell."]}, "run_times": {"this_property": ["r²SCAN+U single point with electric field gradients (18 atoms, 128 k-points, spin-polarised): 1.7 min on 16 vCPUs (Intel Xeon)."]}}